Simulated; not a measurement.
{"formula": "LuRhAl", "space_group": "Pnma", "property": "optical response and colour of a metal", "method": {"name": "r²SCAN", "program": "dft", "known_error": "In our tests on 21 metals, its reflectance near 633 nm missed the measured one by 4 percentage points in the median, but by 19 to 28 in copper, TiN and AuAl₂, and in an earlier test by 38 in VN."}, "notes": ["The spectrum is that of independent particles, without local fields or spin–orbit coupling. The free electrons' damping isn't calculated, but taken as 0.1 eV. The transitions between bands are smeared by 0.1 eV, and their lifetimes, which would smooth peaks and dips, are left out.", "A reflectance is a flat surface's at normal incidence, and the colour is that of its mirror reflection in daylight. They and ε are means over polarisations. The film is free-standing and has that mean ε, and the sunlight is AM1.5G. The sphere is far smaller than the wavelength, and a value for a range is a mean over photon energy. The dip is the lowest clear local minimum from 390 to 750 nm, and its place is only rough.", "The lowest plasmon is taken as the first energy at which ε₁ rises through zero with an ε₂ under 2, or under 5 if that zero is sharp. The strongest peak of energy loss can lie far higher. Over 8 eV ε₁ often grazes zero, so the plasmon can be many eV wide, and another zero could have counted. Its energy hasn't been tested against measurement."], "caution": "The crystal's structure or ground state is in some doubt; see the notes after the results.", "structure": {"cell": {"a": 6.692, "b": 4.157, "c": 7.832}, "sites": [["Lu", "4c", 0.0346, 0.25, 0.178], ["Rh", "4c", 0.2636, 0.25, 0.8757], ["Al", "4c", 0.1372, 0.25, 0.5587]], "relaxed_in": "r²SCAN", "starting_structure": "a calculated one from the Open Quantum Materials Database"}, "values": {"unscreened_plasma_energy_of_free_electrons_eV": 3.85, "least_unscreened_plasma_energy_over_polarisations_eV": 2.22, "polarisation_of_plasmon_and_onset": "along b", "lowest_plasmon_eV": 15.07, "interband_onset_eV": null, "reflectance_percent": {"450 nm": 57, "550 nm": 50, "633 nm": 56, "650 nm": 57}, "permittivity_at_633_nm": {"ε1": -2.2, "ε2": 16}, "dip_in_reflectance": {"wavelength_nm": 560, "reflectance_percent": 50}, "interband_ε2": {"0.5 eV": 61, "0.75 eV": 43, "1 eV": 37, "1.25 eV": 33, "1.5 eV": 27, "2 eV": 15, "3 eV": 14, "5 eV": 7.0}, "plasmonic_quality_−ε1/ε2_at_633_nm": 0.14, "colour_CIELAB": {"L*": 77, "a*": 4, "b*": -4, "C*": 6}, "sunlight_absorbed_by_an_opaque_piece_percent": 40, "daylight_through_a_10_nm_film_percent": 26, "width_of_hyperbolic_range_eV": 0.0, "absorption_of_a_small_sphere_in_water_um2_per_um3": {"400 to 700 nm": 16, "700 to 1350 nm": 4.7}, "mean_interband_ε2_from_800_to_2500_nm": 39}, "ground_state": {"method": "r²SCAN", "program": "dft", "energy_above_hull_meV_per_atom": 0, "magnetic_order": "none"}, "notes_on_the_results": {"notes": ["The DFT code found the electrons' ground state again for the spectrum, with its own PAW datasets, at the structure that an earlier build had relaxed. The spectrum's ε₁ includes, at each photon energy, the part from the empty bands above those that are summed, and from the atoms' cores where their datasets allow that.", "The free electrons' plasma energy is 3.85 eV (3.9 along a, 4.9 along b and 2.2 along c). The plasmon is given for light polarised along b, where the crystal conducts best. That polarisation's ε₁ first rises through zero at 4.18 eV, but with an ε₂ of 5.7 that is too damped to count as a plasmon. The lowest zero that is sharp, or has little loss, is the plasmon at 15.07 eV.", "Up to 8 eV, the mean ε₂ of the transitions between bands has a local peak of 20 at 2.6 eV. For light polarised along b, the ε₂ of the transitions between bands is already over 1 at 0.3 eV, the lowest energy that is looked at, so no onset is given. A clear window, in which it stays under 1 just above the plasmon, is looked for only where the plasmon lies under 5 eV.", "At 633 nm, by axis, ε is −8.1 + 14i along a, −6.5 + 16i along b and 8.0 + 18i along c. Depending on the polarisation, it reflects 62% along a, 59% along b and 47% along c, a contrast of 15 points.", "Between 0.5 and 5 eV, a small sphere of it in water absorbs with its most prominent peak at 4.08 eV, where its cross-section for each volume is 61 μm² per μm³ and ε is −1.1 + 5.5i for the polarisation that absorbs most. The sphere's plasmon needs ε₁ near −3.5 and a small ε₂.", "From 0.3 eV, the lowest energy that is looked at, to 2.63 eV, ε₁ is negative for one polarisation and positive for another, and that is the widest of several such stretches. But to count as hyperbolic it has to be larger in size than ε₂ in both, and no such range is 0.05 eV wide. Within that stretch it comes nearest at 2.02 eV, where ε is −6.6 + 13i along a, −5.7 + 15i along b and 8.9 + 17i along c.", "ε₁ only grazes zero at the plasmon of 15.07 eV, so a small change in ε₁ would remove that crossing. At energies just above the plasmon it stays under 0.02, and it turns negative again at 15.51 eV. Its widest positive stretch after that is from 15.83 eV to the spectrum's end, at 24.00 eV.", "The remaining notes are on the crystal's structure and ground state.", "Learned potentials relaxed some other structures of this formula and put them higher, and DFT didn't calculate them, so one may still be lower."]}, "run_times": {"this_property": ["r²SCAN single point with independent-particle optics (12 atoms, 280 k-points, 106 empty bands, k·p interpolation between 140 of the k-points): 6.1 min on 16 vCPUs (Intel Xeon)."]}}